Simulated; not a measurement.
{"formula": "YbTe", "space_group": "Fm-3m", "property": "the optical frequencies, with the atoms that move in each", "method": {"name": "lattice dynamics at Γ, starting from the crystal as relaxed in LAK", "program": "VASP 6.6.1", "run_in": "LAK", "as_run": ["VASP calculated the vibrations at Γ from displacements in LAK, for the relaxed crystal."], "in_general": "The harmonic frequencies at the zone centre of the primitive cell are calculated in the ground state's own method and magnetic order, for a metal or an insulator. They leave out the longitudinal shift, anharmonicity and the rest of the zone, so they can't show that a crystal is stable. Against 15 or more crystals' measurements, r²SCAN's and HSE06's highest frequency was typically 2 or 3% off, more if soft. Our DFT code gives the force constants, or VASP the forces on displaced atoms, from which our own scripts take them. The scripts impose the crystal's symmetry and the acoustic sum rule, and find the modes."}, "notes": ["VASP calculated the vibrations at Γ from displacements in LAK, for the relaxed crystal."], "structure": {"cell": {"a": 6.38}, "sites": [["Yb", "4a", 0, 0, 0], ["Te", "4b", 0.5, 0.5, 0.5]], "relaxed_in": "LAK", "starting_structure": "a measured one from the Crystallography Open Database"}, "values": {"lowest_optical_vibration_at_Γ_in_cm⁻¹": 107, "highest_vibration_at_Γ_without_the_longitudinal_shift_in_cm⁻¹": 107}, "notes_on_the_results": {"notes": ["Optical vibrations at Γ in cm⁻¹: 107 (×3). Its kinetic energy is 58% Te and 42% Yb.", "Each element's frequency in cm⁻¹, if one of its atoms moved in every primitive cell, all in step, with the other atoms held, as a root mean square over sites and directions: Yb 70 and Te 81. The root mean square of all the frequencies at Γ, with the three acoustic ones as zero, is 76 cm⁻¹."]}, "run_times": {"this_calculation": ["VASP, LAK forces in one displaced cell for Γ phonons, 4 runs (2 atoms, 15×15×15 k-mesh): 2.7 to 4.2 min each on 16 vCPUs, summing to 14 min."]}}